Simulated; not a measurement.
{"material": "amorphous SiO₂/largely crystalline HfO₂ with an oxide layer of 50% Al and 50% Zr", "family": "dipole layers between amorphous silica and largely crystalline hafnia", "design": {"dopant": "Al", "codopant": "Zr", "share": 50}, "added_cations_1e14_per_cm2": {"Al": 3.63, "Zr": 3.63}, "method": "Learned potentials made this structure. NEP89 quenched the two films, and PET-MAD relaxed them, and then, with every mass set to 25 u, melted the middle of the stack at 5000 K, held it at 3200 K for 4.5 ps, cooled it to 1400 K in 9 ps and then to 100 K, and relaxed it. r²SCAN at 500 eV (PAW, Γ point, dipole correction) then relaxed it for up to 12 steps, towards 0.12 eV/Å. Atoms tagged 0 stayed where the potentials put them, and those tagged 2 moved as one body. The undoped stacks' and crystalline oxides' values were calculated beforehand in the DFT code, with the same PAW files. A threshold shift is the vacuum step of a blank, which is the same stack with a layer of HfO₂, less this stack's.", "check_against_measurements": "This method missed its check: for six elements, differences between mean shifts were 0.32 V off, where 0.25 was allowed and predicting no change gives 0.44. That supports a large change's direction, and not its size. The other quantities are unchecked. Measured with Al alone, in other stacks: +40 mV for each 10¹⁴/cm² (Suarez-Segovia et al., IEEE Electron Device Letters), and +0.12 V for 0.56 nm of its oxide (Zheng et al., IEEE Transactions on Electron Devices, 2022). No measured shift was compared for Zr.", "limits": "There is no silicon channel, gate metal or fixed charge, and the layer was put at the interface by hand. The potentials have no explicit long-range electrostatics. PET-MAD's energies favour large dipoles more than r²SCAN's do, so it probably exaggerates differences between layers. The slab's free faces can set its gap. The melt's height is fixed by an assumed volume for each oxide, which the added thickness mostly repeats.", "note": "This is one small glass. Its step scatters from glass to glass by 0.6 to 1.2 V, depending on the layer, so only the mean of many is a prediction. A state's shares are as the DFT code divides it among the atoms, and another division would give other shares.", "zero_of_the_shifts": "The blank only adds HfO₂ to HfO₂, which should shift nothing, yet its vacuum step lies 0.26 ± 0.05 V from that of the stack with no layer, for an unknown cause. So the zero of these shifts is unsure by about that much, and those from the blank were mostly more negative than the measured ones.", "threshold_shift_of_all_cells_V": {"mean": 0.092, "standard_error": 0.076, "cells": 128, "mean_from_the_stack_with_no_layer": 0.357}, "r2SCAN": {"vacuum_step_hafnia_less_silica_eV": -1.613, "slab_gap_eV": 3.965, "highest_filled_state_shares": {"Si": 0.0, "O": 0.95, "Hf": 0.05, "Zr": 0.0, "Al": 0.0}, "lowest_empty_state_shares": {"Si": 0.0, "O": 0.39, "Hf": 0.6, "Zr": 0.0, "Al": 0.0}, "threshold_shift_V": 0.105, "largest_force_left_eV_per_angstrom": 0.089, "dopants": {"Al": {"effective_coordination_number": 4.49, "oxygen_bond_angstrom": 1.819, "share_of_its_oxygens_on_Si": 0.41, "share_of_its_oxygens_on_Hf": 0.76}, "Zr": {"effective_coordination_number": 4.44, "oxygen_bond_angstrom": 2.035, "share_of_its_oxygens_on_Si": 0.29, "share_of_its_oxygens_on_Hf": 0.59}}, "Si_O_Si_bridges": 42, "oxygens_on_one_Si": 12, "O_O_bonds": 0}, "structure_from_the_learned_potentials": {"cell_angstrom": [10.5, 10.5, 29.0], "elements": "Si O O O O O O Si O Si O O Si O Si Si O O O O O O O Si O Si Si Si O Si O O Si O Si O O O Si Si O O O O O O Si Si O O O O O O Si Si O O O O O Si Si O O O O Si O Si O Si O Hf Hf O Hf Hf Hf O O Hf Hf O O Hf Hf O Hf O O O O O O O Hf O Hf Hf O O O Hf O O O O O O Hf O O Hf O O O Hf O O O Hf O O O Hf O Hf O O O O O O O Hf Hf O Hf Hf O O O O Zr O O Zr O O Al O O O Al O O O Zr O Zr O O Al O Al", "tags": "0001010101010001011001101010100111000001011010011110001100101100101111101222212122212212112121222111122122112211111112222221122111212121122121111111111111111111111111", "positions_angstrom": [[4.192, 7.309, 6.343], [10.113, 2.678, 7.019], [5.676, 0.878, 5.221], [3.417, 5.232, 11.926], [7.445, 2.252, 6.727], [3.897, 7.757, 12.627], [2.158, 2.069, 6.498], [5.408, 8.065, 12.028], [2.629, 6.923, 6.116], [1.097, 2.372, 12.698], [1.363, 6.406, 8.444], [2.116, 7.244, 10.827], [7.486, 5.762, 8.678], [6.693, 7.176, 8.565], [5.198, 10.013, 6.04], [8.531, 1.486, 10.528], [8.448, 8.192, 6.477], [7.783, 5.361, 10.187], [8.553, 7.836, 11.055], [10.499, 6.681, 6.076], [5.989, 3.708, 5.354], [3.728, 3.305, 10.122], [0.101, 8.494, 9.652], [3.377, 1.341, 7.294], [0.803, 9.551, 13.946], [1.363, 6.176, 6.816], [10.099, 0.101, 14.197], [5.959, 2.256, 6.104], [6.871, 8.091, 14.766], [1.162, 3.162, 7.18], [6.44, 9.789, 7.062], [8.673, 5.461, 12.558], [0.86, 7.051, 9.837], [9.174, 0.008, 10.96], [8.837, 1.728, 7.324], [5.156, 6.067, 5.984], [8.263, 9.516, 8.88], [6.666, 4.734, 7.724], [5.213, 7.354, 9.182], [2.7, 6.673, 12.24], [4.788, 8.552, 5.437], [6.125, 9.401, 12.651], [4.797, 5.846, 9.775], [4.737, 2.256, 7.204], [6.946, 1.552, 10.931], [1.644, 3.34, 8.735], [6.424, 5.077, 6.13], [6.95, 9.61, 14.034], [8.554, 9.981, 13.981], [7.25, 2.888, 13.243], [0.369, 3.832, 12.976], [8.926, 6.031, 7.994], [8.643, 1.626, 8.932], [3.774, 10.405, 6.71], [6.213, 2.518, 11.996], [8.827, 6.208, 11.091], [4.245, 7.67, 7.941], [7.83, 5.786, 5.629], [5.227, 8.362, 10.43], [1.404, 4.589, 6.493], [1.523, 6.49, 13.35], [9.16, 9.092, 10.151], [8.938, 6.659, 6.484], [8.978, 0.225, 6.712], [10.37, 1.376, 13.208], [2.813, 1.052, 8.791], [10.342, 6.013, 10.578], [2.442, 2.386, 9.77], [1.618, 2.078, 11.156], [4.417, 4.62, 10.787], [6.365, 6.833, 12.398], [8.029, 9.513, 7.27], [7.976, 8.958, 20.191], [9.634, 1.484, 23.352], [4.386, 9.317, 22.251], [0.887, 7.878, 23.775], [6.135, 1.482, 23.352], [0.084, 5.456, 14.38], [9.634, 6.733, 23.351], [6.452, 0.453, 18.636], [2.636, 8.201, 21.958], [7.884, 9.32, 22.254], [2.636, 6.73, 23.348], [5.417, 3.445, 19.101], [0.882, 5.438, 23.718], [0.885, 4.067, 22.249], [7.142, 2.371, 18.562], [7.88, 5.44, 23.724], [2.774, 0.01, 19.025], [10.102, 6.123, 18.581], [7.886, 2.632, 23.778], [4.653, 5.285, 17.095], [6.135, 2.953, 21.963], [2.437, 3.448, 17.879], [7.886, 7.882, 23.779], [4.384, 7.879, 23.777], [7.884, 4.07, 22.252], [9.002, 0.811, 18.585], [9.16, 7.232, 20.045], [4.245, 3.292, 17.47], [2.045, 9.354, 17.547], [2.635, 2.95, 21.957], [4.383, 2.629, 23.777], [3.021, 7.109, 20.074], [7.88, 0.191, 23.727], [9.623, 0.231, 21.767], [6.38, 5.409, 14.805], [9.263, 8.429, 18.249], [0.888, 2.629, 23.776], [2.631, 0.226, 21.766], [0.809, 4.535, 18.061], [3.782, 9.019, 19.951], [4.678, 6.27, 19.688], [8.462, 7.85, 16.363], [7.056, 4.089, 17.352], [6.999, 6.785, 17.214], [7.784, 1.927, 16.521], [0.886, 9.317, 22.25], [9.634, 8.205, 21.963], [6.13, 0.23, 21.767], [0.882, 0.188, 23.719], [4.385, 4.068, 22.25], [2.632, 5.476, 21.765], [0.894, 8.222, 20.064], [7.538, 9.559, 16.893], [6.135, 6.73, 23.351], [6.129, 5.479, 21.765], [6.228, 5.53, 18.685], [5.034, 2.693, 15.63], [0.68, 3.819, 20.103], [4.386, 0.188, 23.722], [7.694, 6.034, 19.848], [6.136, 8.203, 21.963], [1.156, 0.913, 19.588], [9.623, 5.48, 21.766], [7.156, 3.562, 15.371], [10.107, 2.124, 19.9], [9.635, 2.954, 21.963], [2.635, 1.481, 23.35], [0.758, 7.806, 18.037], [4.385, 5.437, 23.721], [0.219, 7.959, 16.113], [8.17, 3.01, 20.054], [10.116, 2.873, 17.874], [2.059, 8.909, 15.388], [2.351, 2.181, 13.708], [5.745, 3.972, 11.453], [5.515, 10.316, 16.857], [4.022, 1.106, 17.874], [8.987, 3.943, 14.659], [8.98, 3.517, 12.846], [4.956, 1.698, 12.573], [3.484, 10.37, 15.332], [2.143, 6.372, 18.448], [7.981, 9.842, 18.656], [4.951, 8.527, 17.084], [10.229, 0.582, 15.747], [0.76, 5.036, 16.108], [4.09, 1.458, 14.29], [8.934, 6.66, 14.732], [5.104, 6.846, 15.941], [3.294, 7.38, 15.32], [6.065, 0.196, 14.862], [7.42, 6.401, 13.735], [9.18, 2.737, 11.289], [9.437, 1.499, 16.953]]}, "structure_after_r2SCAN": {"cell_angstrom": [10.5, 10.5, 29.0], "elements": "Si O O O O O O Si O Si O O Si O Si Si O O O O O O O Si O Si Si Si O Si O O Si O Si O O O Si Si O O O O O O Si Si O O O O O O Si Si O O O O O Si Si O O O O Si O Si O Si O Hf Hf O Hf Hf Hf O O Hf Hf O O Hf Hf O Hf O O O O O O O Hf O Hf Hf O O O Hf O O O O O O Hf O O Hf O O O Hf O O O Hf O O O Hf O Hf O O O O O O O Hf Hf O Hf Hf O O O O Zr O O Zr O O Al O O O Al O O O Zr O Zr O O Al O Al", "tags": "0001010101010001011001101010100111000001011010011110001100101100101111101222212122212212112121222111122122112211111112222221122111212121122121111111111111111111111111", "positions_angstrom": [[4.192, 7.309, 6.343], [10.113, 2.678, 7.019], [5.676, 0.878, 5.221], [3.502, 5.269, 11.925], [7.445, 2.252, 6.727], [3.952, 7.862, 12.597], [2.158, 2.069, 6.498], [5.496, 8.096, 12.024], [2.629, 6.923, 6.116], [1.274, 2.446, 12.686], [1.363, 6.406, 8.444], [2.188, 7.262, 10.781], [7.486, 5.762, 8.678], [6.693, 7.176, 8.565], [5.198, 10.013, 6.04], [8.6, 1.503, 10.528], [8.448, 8.192, 6.477], [7.816, 5.367, 10.178], [8.587, 7.844, 11.03], [10.499, 6.681, 6.076], [5.989, 3.708, 5.354], [3.78, 3.338, 10.074], [0.137, 8.516, 9.636], [3.377, 1.341, 7.294], [0.8, 9.417, 13.669], [1.363, 6.176, 6.816], [10.257, 0.08, 14.032], [5.959, 2.256, 6.104], [7.163, 8.094, 14.712], [1.162, 3.162, 7.18], [6.44, 9.789, 7.062], [8.728, 5.456, 12.503], [0.9, 7.083, 9.825], [9.249, 0.024, 10.934], [8.837, 1.728, 7.324], [5.156, 6.067, 5.984], [8.263, 9.516, 8.88], [6.666, 4.734, 7.724], [5.213, 7.354, 9.182], [2.826, 6.729, 12.173], [4.788, 8.552, 5.437], [6.243, 9.413, 12.625], [4.831, 5.844, 9.768], [4.737, 2.256, 7.204], [7.027, 1.567, 10.961], [1.644, 3.34, 8.735], [6.424, 5.077, 6.13], [7.133, 9.607, 13.967], [8.681, 10.081, 13.803], [7.401, 2.925, 13.227], [0.541, 3.922, 12.874], [8.926, 6.031, 7.994], [8.643, 1.626, 8.932], [3.774, 10.405, 6.71], [6.317, 2.542, 12.029], [8.874, 6.22, 11.056], [4.245, 7.67, 7.941], [7.83, 5.786, 5.629], [5.27, 8.363, 10.428], [1.404, 4.589, 6.493], [1.74, 6.693, 13.387], [9.192, 9.109, 10.134], [8.938, 6.659, 6.484], [8.978, 0.225, 6.712], [10.57, 1.43, 13.164], [2.813, 1.052, 8.791], [10.4, 6.044, 10.582], [2.494, 2.404, 9.748], [1.742, 2.092, 11.154], [4.48, 4.618, 10.779], [6.403, 6.841, 12.44], [8.029, 9.513, 7.27], [8.601, 8.8, 20.056], [10.261, 1.333, 23.2], [5.014, 9.166, 22.099], [1.515, 7.727, 23.624], [6.762, 1.331, 23.201], [0.319, 5.462, 14.359], [10.261, 6.582, 23.199], [7.045, 0.33, 18.705], [3.263, 8.05, 21.807], [8.511, 9.169, 22.102], [3.263, 6.579, 23.196], [5.824, 3.385, 19.181], [1.509, 5.286, 23.566], [1.512, 3.916, 22.098], [7.519, 2.306, 18.638], [8.507, 5.289, 23.573], [3.248, -0.172, 18.606], [10.616, 5.995, 18.357], [8.513, 2.481, 23.626], [5.087, 5.299, 17.181], [6.763, 2.802, 21.811], [2.902, 3.286, 17.531], [8.514, 7.73, 23.627], [5.012, 7.727, 23.625], [8.511, 3.919, 22.1], [9.574, 0.69, 18.483], [9.814, 7.114, 19.875], [4.753, 3.315, 17.411], [2.411, 9.242, 17.167], [3.262, 2.799, 21.806], [5.01, 2.478, 23.625], [3.489, 7.008, 19.906], [8.508, 0.04, 23.575], [10.25, 0.08, 21.615], [6.67, 5.386, 14.832], [9.865, 8.332, 18.069], [1.515, 2.478, 23.624], [3.258, 0.075, 21.614], [1.299, 4.377, 17.903], [4.173, 8.914, 19.65], [5.248, 6.333, 19.685], [8.875, 7.75, 16.293], [7.356, 3.995, 17.355], [7.446, 6.757, 17.223], [8.066, 1.835, 16.556], [1.513, 9.166, 22.098], [10.261, 8.054, 21.811], [6.758, 0.079, 21.615], [1.509, 0.037, 23.568], [5.012, 3.917, 22.098], [3.259, 5.325, 21.613], [1.45, 8.007, 19.846], [8.083, 9.503, 16.834], [6.763, 6.579, 23.2], [6.756, 5.328, 21.613], [6.751, 5.506, 18.724], [5.36, 2.741, 15.544], [1.286, 3.669, 19.924], [5.013, 0.036, 23.57], [8.336, 5.911, 19.752], [6.763, 8.052, 21.811], [1.753, 0.786, 19.383], [10.25, 5.329, 21.614], [7.406, 3.52, 15.349], [10.69, 1.971, 19.735], [10.262, 2.803, 21.811], [3.262, 1.33, 23.198], [1.318, 7.625, 17.733], [5.012, 5.285, 23.569], [0.625, 7.634, 15.839], [8.747, 2.93, 19.954], [10.578, 2.759, 17.725], [2.285, 8.612, 14.826], [2.526, 2.348, 13.703], [5.799, 3.97, 11.459], [6.163, 10.309, 16.884], [4.597, 1.026, 17.65], [9.224, 3.925, 14.606], [9.13, 3.572, 12.792], [5.081, 1.71, 12.63], [3.446, 10.215, 14.733], [2.669, 6.197, 18.272], [8.586, 9.737, 18.581], [5.361, 8.594, 17.009], [10.445, 0.482, 15.594], [1.114, 4.881, 15.959], [4.189, 1.465, 14.314], [9.148, 6.614, 14.632], [5.446, 6.836, 15.967], [3.677, 7.2, 15.278], [6.279, 0.163, 14.865], [7.577, 6.412, 13.696], [9.284, 2.754, 11.255], [9.774, 1.424, 16.845]]}, "run_times": ["melt and quench of 2 cells with the learned potential PET-MAD, 64 runs (166 atoms): 2,160 to 4,729 s each on 4 vCPUs (Intel Xeon).", "r²SCAN relaxation, 128 runs (166 atoms): 83 to 837 s each on 16 vCPUs (AMD EPYC, Intel Xeon).", "HSE06 single point, 4 runs (166 atoms): 379 to 714 s each on 16 vCPUs (AMD EPYC, Intel Xeon)."]}